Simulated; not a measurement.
{"formula": "Bi2MnCrO6", "space_group": "P1", "property": "magnetic ground state among collinear orders", "method": {"name": "r²SCAN+U (U = 1.7 eV on Mn and 1 eV on Cr)", "program": "dft", "known_error": "On oxides and halides with a U in our tests, it told rightly whether a magnet has a net moment or is an antiferromagnet in 158 of 184, missed measured ordered moments by 0.3 μB on average, and gave an order to 10 of 11 that really have none. Its competing phases and elements may have used one too. Put on one zero, their energies agreed within 0.13 meV per atom in nine of ten, but about one magnetic run in fifty ended in another state."}, "notes": ["The moments are spins alone, and a site's is that within a sphere whose radius is about 0.4 of its atom's shortest bond.", "A label such as O2 counts that element's sites, in the structure's order.", "The values with spin–orbit coupling rest on a further run, with no atom moved and the spins started along c. All the others leave it out.", "In our tests on oxides, the gap in r²SCAN with a U missed measured ones by 0.5 eV on average, and was about as often too wide as too narrow."], "caution": "Some of these results are doubtful; see the notes after them.", "structure": {"cell": {"a": 5.392, "b": 5.451, "c": 5.637, "alpha": 118.69, "beta": 117.7, "gamma": 90.14}, "sites": [["Bi", "1a", 0, 0, 0], ["Bi", "1a", 0.4858, 0.5043, 0.0018], ["Mn", "1a", 0.7693, 0.3329, 0.5554], ["Cr", "1a", 0.2806, 0.8421, 0.5664], ["O", "1a", 0.0765, 0.1501, 0.5602], ["O", "1a", 0.1155, 0.6424, 0.1063], ["O", "1a", 0.4506, 0.1083, 0.0492], ["O", "1a", 0.5474, 0.6088, 0.6616], ["O", "1a", 0.6112, 0.1161, 0.6637], ["O", "1a", 0.9645, 0.6384, 0.5547]], "relaxed_in": "r²SCAN+U (U = 1.7 eV on Mn and 1 eV on Cr)", "starting_structure": "a calculated one from the Alexandria database"}, "values": {"magnetic_order": "ferromagnetic", "kind_of_order_is_decided_in_this_method": true, "net_moment_μB_per_formula_unit": 7.0, "magnetisation_T": 0.66, "site_moments_μB": {"Mn": 3.36, "Cr": 2.43, "O2": 0.04, "O3": 0.05}, "with_spin_orbit": {"sizes_of_spin_moments_μB": {"Mn": 3.36, "Cr": 2.42}, "net_spin_moment_μB_per_formula_unit": 6.99}, "without_it_on_the_same_k_points": {"sizes_of_spin_moments_μB": {"Mn": 3.36, "Cr": 2.43}, "net_spin_moment_μB_per_formula_unit": 7.0}, "list_of_orders": [{"order": "parallel spins", "energy_meV_per_magnetic_atom": 0}, {"order": "spins opposed in all of the Cr–Mn pairs at 3.79 Å, none at 3.83 Å, none at 3.85 Å and none at 4.14 Å", "energy_meV_per_magnetic_atom": 3.2}, {"order": "spins opposed in none of the Cr–Mn pairs at 3.79 Å, none at 3.83 Å, all at 3.85 Å and none at 4.14 Å", "energy_meV_per_magnetic_atom": 6.7}, {"order": "spins opposed in none of the Cr–Mn pairs at 3.79 Å, none at 3.83 Å, all at 3.85 Å and all at 4.14 Å", "energy_meV_per_magnetic_atom": 6.9}, {"order": "Cr opposed to Mn (spins opposed in all of the Cr–Mn pairs at 3.79 Å, all at 3.83 Å, all at 3.85 Å and all at 4.14 Å)", "energy_meV_per_magnetic_atom": 20}]}, "ground_state": {"method": "r²SCAN+U", "program": "dft", "energy_above_hull_meV_per_atom": 41}, "notes_on_the_results": {"notes": ["By their coarse meshes of k-points, the list's energies can be several meV off.", "The pairs that O bridges at over 140° are Cr–O–Mn at 3.79 to 4.24 Å (151 to 158°).", "This is the lowest state found from 16 collinear starts. The list's distances and energies, per Mn or Cr atom, are from rougher runs with fewer k-points, on the structure relaxed from parallel spins. The list leaves out further states, from +8.1 up.", "The electrons with a U may settle in several states, and this is the lowest that a search found in this cell."]}}